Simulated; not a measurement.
{"formula": "Ba4Ag3Ga", "space_group": "Pmm2", "property": "surface energy and work function", "of": {"face": "(0 1 0)", "terminations": ["Ba2AgGa, with Ba2Ag2 at 2.48 Å beneath it as cut", "Ba2Ag2, with Ba2AgGa at 2.48 Å beneath it as cut"]}, "method": {"name": "r²SCAN on a slab", "program": "dft", "known_error": "In our r²SCAN tests, work functions were 0.2 eV too low on average and up to 0.7 (37 faces of 16 crystals), and five elements' mean surface energies within 21% of measurement; compounds' are untested."}, "notes": ["The surface stress is rough: in our test on one face of a metal, it went from 0.8 to 1.9 N/m with the mesh and the thickness.", "The cut breaks 10.3 Ba–Ag (3.55 to 3.58 Å), 10.3 Ba–Ba (4.22 to 4.40 Å), 3.4 Ba–Ga (3.56 Å), 1.7 Ag–Ag (2.93 Å) and 1.7 Ag–Ga (2.86 Å) bonds per nm², for the two new faces together.", "The slab's two sides differ, so its energy and stress are their means, and any pair of numbers is in the order of the terminations.", "The slab is bare and stoichiometric. A learned potential (PET-OMat) chose its cut and starting positions, from which r²SCAN relaxed it, with its middle held. A reconstruction may have been missed, and no other thickness was tried."], "values": {"mean_surface_energy_J_per_m2": 0.49, "work_function_eV": [2.47, 2.37], "mean_tensile_surface_stress_averaged_over_directions_N_per_m": 0.4, "outer_atoms_move_out_from_slab_middle_A": [{"Ba": {"least": 0.01, "greatest": 0.18}, "Ag": -0.18, "Ga": -0.27}, {"Ba": 0.0, "Ag": {"least": -0.42, "greatest": -0.22}}]}, "structure": {"cell": {"a": 4.735, "b": 4.963, "c": 12.321}, "sites": [["Ba", "1a", 0, 0, 0], ["Ba", "1b", 0, 0.5, 0.2775], ["Ba", "1c", 0.5, 0, 0.501], ["Ba", "1d", 0.5, 0.5, 0.7818], ["Ag", "1a", 0, 0, 0.7024], ["Ag", "1b", 0, 0.5, 0.5758], ["Ag", "1c", 0.5, 0, 0.1932], ["Ga", "1d", 0.5, 0.5, 0.0785]], "relaxed_in": "r²SCAN", "starting_structure": "a calculated one from the Alexandria database", "slab": {"atoms": 24, "thickness_A": 14.9, "surface_cell": {"a": 4.73, "b": 12.32, "gamma": 90.0}}}, "ground_state": {"method": "r²SCAN", "program": "dft", "energy_above_hull_meV_per_atom": 34, "magnetic_order": "none"}, "run_times": {"this_property": ["The learned potential PET-OMat, first guess at the structure, which DFT may not use (8 atoms): 7 s on 4 vCPUs (Intel Xeon).", "The learned potential PET-OMat, screening and relaxations of candidate slabs, 3 runs (at most 112 atoms): from 19 s (1 face) to 86 s (13 faces) on 16 vCPUs (Intel Xeon), summing to 2.1 min.", "r²SCAN relaxation in a fixed cell, 5 runs (cell with vacuum): from 8 s (8 atoms, 64 k-points, 4 steps) to 90 s (24 atoms, 24 k-points, 4 steps) on 16 vCPUs, summing to 3.7 min.", "r²SCAN single point, 2 runs (8 atoms, 132 k-points, cell with vacuum): 30 to 67 s each on 4 vCPUs (Intel Xeon).", "r²SCAN single point, 6 runs: from 24 s (8 atoms, 840 k-points) to 77 s (24 atoms, 60 k-points, cell with vacuum) on 16 vCPUs (Intel Xeon), summing to 5.0 min.", "Together these used 3.0 vCPU-hours.", "These runs were for 5 cuts of its faces together."]}}